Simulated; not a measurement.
{"formula": "Sc3NbRu4", "space_group": "I4/mmm", "property": "electric field gradients and quadrupole couplings", "method": {"name": "r²SCAN", "program": "dft", "known_error": "In our tests on 74 crystals, 83 quadrupole couplings of various elements lay typically 10% from the measured ones, and within 25% four times in five, though small ones can be far off."}, "notes": ["The gradients are for atoms at rest. Vzz is the tensor's principal value of largest size. A coupling is the size of eQVzz/h, for the isotope's tabulated quadrupole moment Q (Stone, IAEA, INDC(NDS)-0833, 2021). A site's number counts its element's sites in the structure's order."], "caution": "Some of these results are doubtful; see the notes after them.", "structure": {"cell": {"a": 4.494, "c": 12.742}, "sites": [["Sc", "2a", 0, 0, 0], ["Sc", "4e", 0, 0, 0.2487], ["Nb", "2b", 0, 0, 0.5], ["Ru", "8g", 0, 0.5, 0.1207]], "relaxed_in": "r²SCAN", "starting_structure": "a calculated one from the Alexandria database"}, "values": {"sites": {"Sc1": {"Vzz_1e21_V_per_m2": 0.56, "asymmetry": 0.0, "isotope": "45Sc", "quadrupole_coupling_size_MHz": 2.96, "highest_NQR_line_MHz": 0.634}, "Sc2": {"Vzz_1e21_V_per_m2": -0.04}, "Nb": {"Vzz_1e21_V_per_m2": -0.6, "asymmetry": 0.0, "Vzz_axis": "along c", "isotope": "93Nb", "quadrupole_coupling_size_MHz": 4.62, "highest_NQR_line_MHz": 0.77}, "Ru": {"Vzz_1e21_V_per_m2": null}}}, "ground_state": {"method": "r²SCAN", "program": "dft", "energy_above_hull_meV_per_atom": 0, "magnetic_order": "none"}, "notes_on_the_results": {"notes": ["In 10²¹ V/m², Vzz comes out as +0.16 (asymmetry 0.11) at Ru. That isn't given as a value, since it changes much with the k-points.", "At Nb, a coarser mesh of k-points changes the gradient by 13%.", "By Löwdin's projections, Nb's d orbitals hold 4.13 electrons, and dxy + dx²−y² − (dxz + dyz)/2 − dz² is −0.03, with z along the axis of Vzz. These counts move charge from anions to cations, so they compare only between sites with like neighbours, and to about 0.03 electron. A positive imbalance makes Vzz more positive, but uneven p orbitals, which aren't counted, often outweigh it.", "At Sc1 and Sc2, a coarser mesh of k-points may change the gradient by up to a quarter, or by 0.04 × 10²¹ V/m² where it is small.", "At Sc2 the asymmetry comes out as 0.00, and 45Sc's coupling and highest NQR line as 0.191 and 0.041 MHz. Only Vzz is given as a value, and it shows only that the gradient is near zero, since in a metal so small a one may be mostly the k-mesh's noise."]}, "run_times": {"this_property": ["r²SCAN single point with electric field gradients (8 atoms, 3,087 k-points): 13 s on 16 vCPUs (AMD EPYC).", "r²SCAN single point with electric field gradients (8 atoms, 1,600 k-points): 19 s on 4 vCPUs (AMD EPYC).", "r²SCAN single point (8 atoms, 800 k-points): 16 s on 4 vCPUs (AMD EPYC).", "Together these used 5.8 vCPU-minutes."]}}